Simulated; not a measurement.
{"formula": "TaOBrCl2", "space_group": "C2/m", "property": "effective masses", "method": {"name": "r²SCAN+rVV10 without spin–orbit coupling or phonons, as the bare bands' conductivity masses, averaged over each edge's carriers at 300 K", "program": "The DFT code and BoltzTraP2 26.3.1", "known_error": "We have no test on bands as narrow as its holes', whose masses depend strongly on the functional, and whose real carriers often hop as small polarons, while in our tests the electrons' masses of 12 semiconductors were 8% off HSE06's."}, "notes": ["A carrier's mass is the harmonic mean over directions.", "The distance to the next band is the least at one k-point, among the states within 0.1 eV of the edge.", "Spin–orbit coupling on its heavy atoms can change the masses markedly.", "Coordinates of k are in the reciprocal axes of the conventional cell.", "The remaining notes are on the crystal's structure and ground state.", "The gap of a halide in r²SCAN+rVV10 is typically 25 to 35% too narrow, by our tests."], "structure": {"cell": {"a": 12.675, "b": 3.799, "c": 10.982, "beta": 116.68}, "sites": [["Ta", "4i", 0.1173, 0, 0.1906], ["O", "4i", 0.3974, 0, 0.8299], ["Br", "4i", 0.0976, 0, 0.4004], ["Cl", "4i", 0.106, 0, 0.9529], ["Cl", "4i", 0.3176, 0, 0.2779]], "relaxed_in": "r²SCAN+rVV10", "starting_structure": "a calculated one from the Open Quantum Materials Database"}, "values": {"electron_mass_mₑ": 2.0, "electron_masses_by_direction_mₑ": {"along b": 0.83, "at 3° from the normal to the ab plane": 4.3, "at 3° from a": 16}, "electron_density_of_states_mass_mₑ": 3.1, "effective_density_of_conduction_states_at_300_K_per_cm3": 1.3e+20, "conduction_bottom_at": "Γ", "distance_to_the_next_conduction_band_eV": 0.03, "hole_mass_mₑ": 5.8, "hole_masses_by_direction_mₑ": {"along b": 2.9, "at 10° from the normal to the ab plane": 6.9, "at 10° from a": 33}, "hole_density_of_states_mass_mₑ": 9.4, "effective_density_of_valence_states_at_300_K_per_cm3": 7.2e+20, "valence_top_at": "zone-boundary point k = (1, 0, 0)", "distance_to_the_next_valence_band_eV": 0.02}, "ground_state": {"method": "r²SCAN+rVV10", "program": "dft", "energy_above_hull_meV_per_atom": 0, "magnetic_order": "none"}, "run_times": {"this_property": ["r²SCAN+rVV10 single point with band energies, 5 runs (10 atoms, 36 k-points): from 6 s (bands at 64 k-points) to 15 s (bands at 256 k-points) on 16 vCPUs (Intel Xeon), summing to 52 s.", "BoltzTraP2, band interpolation and Boltzmann transport (10 atoms, 8 bands, 576 irreducible k-points): 8 s on 4 vCPUs (AMD EPYC).", "Together these used 14 vCPU-minutes."]}}